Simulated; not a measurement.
{"formula": "Ba3ZnRuIrO9", "space_group": "P-3m1", "property": "phonon spectrum", "method": {"name": "harmonic phonons by finite displacements in r²SCAN", "program": "Our DFT code for the forces and phonopy 4.13 for the dynamical matrices, with our own scripts for the force constants, their interpolation and the sums", "known_error": "In our tests of r²SCAN, 11 of 136 crystals with a measured structure had an imaginary mode, and in 7 crystals whose lowest mode was at 20i to 73i cm⁻¹, VASP's lay within 9 cm⁻¹ of it. Those tests had phonopy's usual interpolation, and not this one, which hasn't been tested against measurement. It's least sure for the softest sound waves, which it can make too stiff or too soft, above all in layers, chains or molecules."}, "notes": ["The force constants are from frozen waves at 6 distinct wavevectors, on a superlattice that is at least 11 Å across.", "Its magnetic state has less symmetry than its space group, as has any distortion that comes with it, which can split modes, and where it makes two kinds of one named point, the softer is listed.", "The zone's boundary is listed only where a wave doubles the cell.", "A negative frequency is an imaginary one.", "The values leave out spin–orbit coupling.", "The remaining notes are on the crystal's structure and ground state.", "The magnetic orders were compared without spin–orbit coupling, which is strong on Ru and Ir, and can change which is lowest.", "r²SCAN can choose the wrong magnetic order, or give one to a crystal that really has none."], "caution": "Some of these results are doubtful; see the notes after them.", "values": {"has_imaginary_modes": true, "most_imaginary_frequency_cm-1": -574, "most_imaginary_at": "M", "highest_frequency_cm-1": 756, "optical_frequencies_at_gamma_cm-1": [-381, 53, 54, 54, 58, 70, 71, 77, 84, 92, 95, 98, 99, 104, 105, 106, 112, 112, 115, 117, 117, 119, 123, 125, 126, 127, 129, 142, 147, 164, 164, 166, 169, 172, 173, 179, 179, 201, 202, 203, 207, 219, 229, 246, 249, 253, 262, 262, 264, 268, 283, 287, 290, 293, 312, 320, 321, 324, 326, 354, 364, 372, 372, 405, 417, 423, 428, 462, 482, 503, 506, 511, 532, 538, 538, 548, 557, 557, 567, 583, 586, 624, 625, 636, 665, 748, 756], "frequencies_at_zone_boundary_cm-1": {"M": [-574, 63, 73, 74, 76, 79, 79, 81, 82, 82, 85, 90, 93, 95, 95, 97, 98, 103, 106, 108, 112, 115, 116, 125, 125, 128, 141, 145, 153, 156, 166, 168, 171, 172, 176, 177, 179, 188, 202, 207, 208, 213, 215, 220, 245, 246, 251, 254, 256, 258, 262, 270, 271, 283, 284, 289, 297, 298, 308, 309, 328, 343, 356, 362, 387, 392, 398, 421, 424, 434, 436, 455, 466, 475, 502, 508, 524, 530, 560, 563, 567, 596, 602, 622, 623, 626, 638, 666, 724, 743], "L": [-566, 69, 70, 73, 77, 77, 77, 81, 83, 84, 84, 90, 93, 94, 94, 98, 99, 100, 101, 109, 110, 119, 121, 125, 126, 129, 137, 147, 155, 160, 163, 168, 171, 173, 174, 176, 177, 189, 192, 197, 204, 223, 226, 231, 232, 249, 249, 250, 254, 261, 265, 271, 273, 278, 285, 289, 297, 303, 305, 310, 324, 346, 356, 360, 390, 391, 400, 417, 428, 437, 438, 456, 464, 474, 501, 508, 526, 529, 560, 565, 566, 598, 603, 622, 622, 629, 634, 665, 728, 741], "A": [-377, 26, 27, 28, 28, 55, 58, 68, 69, 70, 70, 87, 88, 92, 96, 108, 109, 109, 109, 113, 113, 114, 116, 117, 120, 120, 123, 124, 124, 124, 125, 157, 164, 166, 168, 170, 176, 180, 184, 186, 190, 192, 195, 213, 219, 240, 243, 249, 254, 261, 262, 264, 269, 285, 288, 294, 294, 310, 314, 320, 326, 330, 353, 365, 371, 373, 400, 422, 424, 426, 463, 485, 503, 506, 511, 532, 536, 538, 549, 555, 557, 570, 584, 586, 625, 625, 637, 666, 748, 756]}, "dispersion_cm-1": {"(ζ, 0, 0)": {"ζ = 0": [-381, 0, 0, 0, 53, 54, 54, 58, 70, 71, 77, 84, 92, 95, 98, 99, 104, 105, 106, 112, 112, 115, 117, 117, 119, 123, 125, 126, 127, 129, 142, 147, 164, 164, 166, 169, 172, 173, 179, 179, 201, 202, 203, 207, 219, 229, 246, 249, 253, 262, 262, 264, 268, 283, 287, 290, 293, 312, 320, 321, 324, 326, 354, 364, 372, 372, 405, 417, 423, 428, 462, 482, 503, 506, 511, 532, 538, 538, 548, 557, 557, 567, 583, 586, 624, 625, 636, 665, 748, 756], "ζ = 1/4*": [-248, 39, 45, 64, 66, 68, 69, 79, 82, 85, 86, 88, 92, 99, 99, 100, 103, 103, 105, 108, 111, 114, 118, 121, 122, 125, 127, 134, 138, 140, 154, 156, 167, 169, 173, 176, 182, 188, 190, 191, 205, 206, 209, 214, 224, 233, 248, 251, 253, 258, 262, 272, 275, 283, 288, 294, 302, 308, 312, 320, 336, 341, 352, 367, 379, 383, 410, 419, 423, 429, 456, 470, 497, 504, 507, 514, 521, 551, 557, 567, 571, 576, 585, 604, 623, 631, 642, 659, 735, 749], "ζ = 1/2": [52, 63, 73, 75, 76, 78, 79, 81, 81, 82, 83, 88, 91, 94, 94, 98, 100, 102, 108, 113, 113, 116, 119, 126, 129, 139, 141, 147, 156, 163, 164, 170, 172, 172, 177, 179, 182, 189, 197, 202, 211, 213, 215, 226, 227, 241, 254, 256, 258, 262, 262, 274, 278, 287, 288, 294, 302, 309, 311, 321, 339, 340, 356, 369, 388, 398, 413, 423, 424, 429, 447, 458, 474, 504, 507, 530, 535, 541, 556, 561, 567, 592, 604, 622, 627, 631, 649, 665, 716, 741]}, "(ζ, ζ, 0)": {"ζ = 0": [-381, 0, 0, 0, 53, 54, 54, 58, 70, 71, 77, 84, 92, 95, 98, 99, 104, 105, 106, 112, 112, 115, 117, 117, 119, 123, 125, 126, 127, 129, 142, 147, 164, 164, 166, 169, 172, 173, 179, 179, 201, 202, 203, 207, 219, 229, 246, 249, 253, 262, 262, 264, 268, 283, 287, 290, 293, 312, 320, 321, 324, 326, 354, 364, 372, 372, 405, 417, 423, 428, 462, 482, 503, 506, 511, 532, 538, 538, 548, 557, 557, 567, 583, 586, 624, 625, 636, 665, 748, 756], "ζ = 1/3*": [-274, 73, 73, 77, 77, 78, 83, 83, 86, 86, 89, 92, 93, 94, 96, 98, 100, 101, 109, 111, 113, 119, 125, 130, 136, 137, 145, 145, 156, 158, 166, 167, 168, 171, 173, 175, 179, 201, 202, 212, 213, 214, 222, 224, 233, 242, 249, 253, 260, 261, 265, 279, 281, 288, 289, 294, 299, 311, 314, 315, 328, 347, 349, 357, 383, 393, 407, 418, 432, 437, 444, 446, 453, 461, 509, 516, 531, 531, 556, 559, 584, 589, 603, 624, 638, 639, 653, 653, 723, 740], "ζ = 1/2": [52, 63, 73, 75, 76, 78, 79, 81, 81, 82, 83, 88, 91, 94, 94, 98, 100, 102, 108, 113, 113, 116, 119, 126, 129, 139, 141, 147, 156, 163, 164, 170, 172, 172, 177, 179, 182, 189, 197, 202, 211, 213, 215, 226, 227, 241, 254, 256, 258, 262, 262, 274, 278, 287, 288, 294, 302, 309, 311, 321, 339, 340, 356, 369, 388, 398, 413, 423, 424, 429, 447, 458, 474, 504, 507, 530, 535, 541, 556, 561, 567, 592, 604, 622, 627, 631, 649, 665, 716, 741]}, "(0, 0, ζ)": {"ζ = 0": [-381, 0, 0, 0, 53, 54, 54, 58, 70, 71, 77, 84, 92, 95, 98, 99, 104, 105, 106, 112, 112, 115, 117, 117, 119, 123, 125, 126, 127, 129, 142, 147, 164, 164, 166, 169, 172, 173, 179, 179, 201, 202, 203, 207, 219, 229, 246, 249, 253, 262, 262, 264, 268, 283, 287, 290, 293, 312, 320, 321, 324, 326, 354, 364, 372, 372, 405, 417, 423, 428, 462, 482, 503, 506, 511, 532, 538, 538, 548, 557, 557, 567, 583, 586, 624, 625, 636, 665, 748, 756], "ζ = 1/4*": [-379, 13, 14, 31, 41, 42, 63, 65, 70, 71, 72, 86, 91, 92, 97, 105, 105, 107, 109, 111, 112, 116, 117, 117, 119, 122, 123, 125, 125, 126, 137, 149, 164, 166, 170, 173, 174, 176, 178, 178, 198, 198, 199, 210, 219, 233, 247, 247, 254, 261, 262, 264, 269, 285, 286, 292, 294, 313, 314, 320, 326, 328, 354, 364, 371, 373, 402, 420, 423, 427, 463, 484, 503, 506, 511, 532, 537, 538, 549, 556, 557, 568, 583, 586, 624, 625, 636, 665, 748, 756], "ζ = 1/2": [-377, 26, 27, 28, 28, 55, 58, 68, 69, 70, 70, 87, 88, 92, 96, 108, 109, 109, 109, 113, 113, 114, 116, 117, 120, 120, 123, 124, 124, 124, 125, 157, 164, 166, 168, 170, 176, 180, 184, 186, 190, 192, 195, 213, 219, 240, 243, 249, 254, 261, 262, 264, 269, 285, 288, 294, 294, 310, 314, 320, 326, 330, 353, 365, 371, 373, 400, 422, 424, 426, 463, 485, 503, 506, 511, 532, 536, 538, 549, 555, 557, 570, 584, 586, 625, 625, 637, 666, 748, 756]}}, "density_of_states": {"bin_width_cm-1": 40, "percent_of_modes": [1, 7, 17, 9, 10, 7, 8, 8, 4, 3, 5, 3, 4, 3, 4, 4, 2, 0, 2], "percent_imaginary": 1.0}, "mean_frequency_cm-1": null, "zero_point_energy_meV_per_atom": null, "vibrational_entropy_J_per_K_mol_atoms": null, "isochoric_heat_capacity_J_per_K_mol_atoms": null}, "structure": {"cell": {"a": 5.78, "c": 14.242}, "sites": [["Ba", "2c", 0, 0, 0.2488], ["Ba", "2d", "1/3", "2/3", 0.0877], ["Ba", "2d", "1/3", "2/3", 0.4108], ["Zn", "1a", 0, 0, 0], ["Zn", "1b", 0, 0, 0.5], ["Ru", "2d", "1/3", "2/3", 0.6533], ["Ir", "2d", "1/3", "2/3", 0.8443], ["O", "6i", 0.1716, 0.8284, 0.5835], ["O", "6i", 0.1706, 0.8294, 0.9171], ["O", "6i", 0.484, 0.516, 0.7496]], "relaxed_in": "r²SCAN", "starting_structure": "a calculated one from the Materials Project"}, "ground_state": {"method": "r²SCAN", "program": "our DFT code", "energy_above_hull_meV_per_atom": 5, "magnetic_order": "antiferromagnetic"}, "notes_on_the_results": {"notes": ["For the interpolation, each force constant is shared among its pair's periodic images, with weights that fall as the seventh power of their distance, and the shares are then adjusted to meet Born and Huang's conditions of rotational invariance and zero stress. That leaves the modes at the superlattice's own wavevectors as they were calculated.", "With so small a gap the electrons are smeared by 0.15 eV, as a metal's are, which can put some of them across it.", "The band gap in r²SCAN is too small for Born charges, so the LO–TO splitting is left out near Γ, and the top of each band of modes may be too low. So may the highest frequency, and any gap between the bands may be too wide or not be real.", "There are imaginary modes at 4 of the 6 wavevectors that were calculated. The lowest calculated mode is 574i cm⁻¹ at M. It has 94% of its kinetic energy on O. O moves furthest. So the crystal, as calculated, would distort at 0 K.", "The sums over the modes don't count as values, since they need every mode to be real. With every imaginary mode, which is 1.0% of all, taken as a real one of the same size, the sums over the zone give a mean frequency of 284 cm⁻¹, a zero-point energy of 52.8 meV per atom, and at 298 K an entropy of 25.4 and a heat capacity of 20.7 J/(K·mol of atoms). The lowest gap in the spectrum runs from 666 to 716 cm⁻¹.", "In a magnet with a gap, an imaginary mode of over half the spectrum's highest frequency may mean that the electrons' calculated state is itself unstable, or nearly so, to another order of charges or orbitals. Its size may then be far off, and it needn't show that the real crystal distorts.", "The forces are those of its calculated antiferromagnetic order at 0 K.", "The dispersion's lines are in the reciprocal axes of the conventional cell, and run from Γ up to the wave that doubles the primitive cell. A point with * is interpolated, which is least sure for the lowest branches, and can make a real mode imaginary, or an imaginary one real. The moments make some equivalent directions unlike. Each line is only one of those, and its indices don't say which. Without the LO–TO splitting, its longitudinal modes may be too low at ζ = 0, and any interpolated point is less sure.", "The remaining notes are on the crystal's structure and ground state.", "In its magnetic order, a distortion strains the crystal by up to 0.3% and shifts atoms by up to 0.02 Å, which is averaged out in the structure that is given.", "Without a U, the gap in r²SCAN of a compound with moments on an open d shell can be several times too narrow."]}, "run_times": {"this_property": ["Our DFT code, r²SCAN single point, 235 runs (spin-polarised): from 75 s (60 atoms, 64 k-points) to 15 min (120 atoms, 32 k-points) on 16 vCPUs, summing to 15 h.", "phonopy, phonon spectrum and thermal properties from given force constants (30 atoms): 6 s on 4 vCPUs (Intel Xeon).", "phonopy, phonon spectrum and thermal properties from given force constants (30 atoms): 24 s on 1 vCPU (Intel Xeon).", "phonopy, phonon density of states from given force constants (30 atoms): 7 s on 1 vCPU (Intel Xeon).", "phonopy, phonon dispersion from given force constants (30 atoms): 1 s on 1 vCPU (Intel Xeon).", "Together these used 247 vCPU-hours."]}}